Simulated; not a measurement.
{"formula": "BaYZn3GaO7", "space_group": "P6_3mc", "property": "vacancy", "of": {"defect": "Ba vacancy", "charge": 0}, "method": {"name": "r²SCAN supercell, relaxed in a fixed cell", "program": "dft", "known_error": "In 25 pure metals the vacancy's energy was 0.3 eV from the measured one on average and up to 1.1 eV off, and five vacancies other than O's in compounds with a gap were 0.2 to 1.1 eV too low; no alloy or metallic compound was checked, and of magnetic compounds only two oxides, whose O vacancies were 0.3 and 0.9 eV too high."}, "notes": ["It is in a supercell of 78 atoms that repeats every 10.3 Å.", "In the compound the chemical potential of Ba is at most its element's, and wherever it is lower, the vacancy costs less by as much.", "Only the neutral defect was calculated, though in a crystal with a gap a charged one may cost less.", "The remaining notes are on the crystal's structure and ground state.", "The gap in r²SCAN is typically 20 to 30% too narrow, by our tests."], "caution": "Some of these results are doubtful; see the notes after them.", "structure": {"cell": {"a": 6.336, "c": 10.304}, "sites": [["Ba", "2b", "1/3", "2/3", 0], ["Y", "2b", "1/3", "2/3", 0.3488], ["Zn", "6c", 0.1708, 0.8292, 0.6643], ["Ga", "2a", 0, 0, 0.4137], ["O", "2a", 0, 0, 0.2326], ["O", "6c", 0.1588, 0.8412, 0.4719], ["O", "6c", 0.4929, 0.5071, 0.2144]], "relaxed_in": "r²SCAN", "starting_structure": "a calculated one from the Materials Project"}, "values": {"formation_energy_with_its_atom_put_in_its_element_eV": 8.03, "the_same_with_no_atom_moved_eV": 9.79, "element_as": "bcc Ba (space group Im-3m)", "change_of_net_moment_muB": 0.0}, "ground_state": {"method": "r²SCAN", "program": "dft", "energy_above_hull_meV_per_atom": 0, "magnetic_order": "none"}, "notes_on_the_results": {"notes": ["Another defect let the crystal relax to a form that is 5 meV per atom lower, so the crystal is unstable at 0 K, and these numbers are for the undistorted form.", "Relaxing moves the nearest atoms: 9 O by 0.18 to 0.40 Å outwards. The distances that shorten by 0.4 Å or more, to under 3.6 Å, are 3 Ba–O from 3.51 to 2.94 Å.", "The crystal's gap in r²SCAN is 2.86 eV, and the vacancy leaves 2.0 holes in the valence band or near it. Electrons or holes crowd the band of so small a cell, and an estimate of that, 0.18 eV, has been taken off the energy. Even so, the vacancy's energy can lie 0.5 eV from a lone one's.", "Many real oxides, nitrides and halides trap a hole on one or two anions beside a cation's vacancy, and a functional without exact exchange tends to spread it. So such a vacancy's empty levels may lie much deeper in the gap, and nothing here shows that it is a shallow acceptor.", "A learned potential (PET-OMat) finds the crystal itself ready to distort, which may be its own error, so DFT started from the undistorted crystal. There was no general search for other minima, and one may be lower. Four further starting structures for DFT had a new bond between two of the vacancy's anions. Those gave no clearly lower form. Also relaxed: the same site from a starting structure with bonded anions, 1.15 eV higher (its largest move is O's 0.82 Å and its shortest new contact is O–O at 1.52 Å); the same site from a starting structure with bonded anions, 1.56 eV higher (its largest move is O's 2.15 Å and its shortest new contact is O–O at 1.51 Å)."]}, "run_times": {"this_property": ["The learned potential PET-OMat, relaxations of a supercell with a vacancy (77 atoms, 1 defect position): 83 s on 16 vCPUs (AMD EPYC).", "r²SCAN relaxation in a fixed cell, 6 runs (2×2×2 k-mesh): from 25 s (78 atoms, 5 steps) to 98 s (77 atoms, 14 steps) on 16 vCPUs (Intel Xeon), summing to 5.9 min.", "r²SCAN single point, 11 runs (77 atoms): from 27 s to 2.3 min (both of those: 2×2×2 k-mesh, spin-polarised) on 16 vCPUs (Intel Xeon), summing to 9.9 min.", "r²SCAN single point, 3 runs: from 12 s (26 atoms, 24 k-points) to 55 s (77 atoms, 2×2×2 k-mesh) on 4 vCPUs (Intel Xeon), summing to 89 s.", "Together these used 4.7 vCPU-hours.", "Its runs, timed or not, include those on the perfect crystal, but not any shared ones behind its element's energy."]}}